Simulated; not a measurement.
{"formula": "Ca2Rh3", "space_group": "Immm", "property": "magnetic ground state among collinear orders", "method": {"name": "r²SCAN", "program": "dft", "known_error": "On metals with no moment on V to Ni or in an f shell in our tests, it told rightly whether a magnet has a net moment or is an antiferromagnet in 4 of 7, gave moments to 7 of 18 that have no magnetic order, and made weak magnets' moments several times too large. Its competing phases and elements may have used any of our builds. Put on one zero, their energies agreed within 0.13 meV per atom in nine of ten, but about one magnetic run in fifty ended in another state."}, "notes": ["The moments are spins alone, and a site's is that within a sphere whose radius is about 0.4 of its atom's shortest bond.", "A label such as Rh1 counts that element's sites, in the structure's order.", "r²SCAN can give a metal moments that are too large, or that the real one lacks, and can choose the wrong order."], "caution": "Some of these results are doubtful; see the notes after them.", "values": {"magnetic_order": "antiferromagnetic", "kind_of_order_is_decided_in_this_method": true, "net_moment_μB_per_formula_unit": 0.0, "site_moments_μB": {"Rh1": [0.55, -0.55], "Rh2": [0.52, -0.52]}, "list_of_orders": [{"order": "the ground state's order (spins opposed in none of the Rh1–Rh2 pairs at 2.59 Å, none of the Rh2–Rh2 pairs at 2.66 Å, all of the Rh1–Rh2 pairs at 4.65 Å and none of the Rh1–Rh1 pairs at 5.10 Å)", "energy_meV_per_magnetic_atom": -4.6}, {"order": "parallel spins", "energy_meV_per_magnetic_atom": 0}, {"order": "spins opposed in half of the Rh1–Rh2 pairs at 2.59 Å, none of the Rh2–Rh2 pairs at 2.66 Å, all of the Rh1–Rh2 pairs at 4.65 Å and none of the Rh1–Rh1 pairs at 5.10 Å (0.4 μB on Rh)", "energy_meV_per_magnetic_atom": 32}]}, "structure": {"cell": {"a": 4.461, "b": 5.089, "c": 8.959}, "sites": [["Ca", "4i", 0, 0, 0.3029], ["Rh", "2b", 0, 0.5, 0.5], ["Rh", "4g", 0, 0.2596, 0]], "relaxed_in": "r²SCAN", "starting_structure": "a calculated one from the Alexandria database"}, "ground_state": {"method": "r²SCAN", "program": "dft", "energy_above_hull_meV_per_atom": 55}, "notes_on_the_results": {"notes": ["By their coarse meshes of k-points, the list's energies can be several meV off.", "Spins are parallel out to 4.46 Å, and opposed in all of the Rh1–Rh2 pairs at 4.64 Å and in all of the Rh2–Rh2 pairs at 5.01 Å. The spins form alternating (001) layers, 4.5 Å apart.", "This is the lowest state found from 13 collinear starts. The list's distances and energies, per Rh, are from rougher runs with fewer k-points, on the structure relaxed from parallel spins. With the two compared states relaxed and with the full k-points, this state lies 4.8 meV per Rh below parallel spins. The list leaves out further states, from +32 up.", "The ground state leaves out spin–orbit coupling, which is strong on Rh, and can change or remove the moments, and with them the order and any gap."]}}